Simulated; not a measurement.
{"formula": "Mg17Zn11Al", "space_group": "Cm", "property": "electric field gradients and quadrupole couplings", "method": {"name": "r²SCAN", "program": "dft", "known_error": "In our tests on 74 crystals, 83 quadrupole couplings of various elements lay typically 10% from the measured ones, and within 25% four times in five, though small ones can be far off."}, "notes": ["The gradients are for atoms at rest. Vzz is the tensor's principal value of largest size. A coupling is the size of eQVzz/h, for the isotope's tabulated quadrupole moment Q (Stone, IAEA, INDC(NDS)-0833, 2021). A site's number counts its element's sites in the structure's order."], "caution": "Some of these results are doubtful; see the notes after them.", "values": {"sites": {"Mg1": {"Vzz_1e21_V_per_m2": 0.51, "asymmetry": 0.02, "isotope": "25Mg", "quadrupole_coupling_size_MHz": 2.46, "highest_NQR_line_MHz": 0.736}, "Mg2": {"Vzz_1e21_V_per_m2": 0.86, "asymmetry": 0.03, "isotope": "25Mg", "quadrupole_coupling_size_MHz": 4.14, "highest_NQR_line_MHz": 1.24}, "Mg3": {"Vzz_1e21_V_per_m2": 0.47, "asymmetry": 0.26, "isotope": "25Mg", "quadrupole_coupling_size_MHz": 2.28, "highest_NQR_line_MHz": 0.675}, "Mg4": {"Vzz_1e21_V_per_m2": 0.16, "asymmetry": 0.89, "isotope": "25Mg", "quadrupole_coupling_size_MHz": 0.747, "highest_NQR_line_MHz": 0.201}, "Mg5": {"Vzz_1e21_V_per_m2": 0.84, "asymmetry": 0.11, "isotope": "25Mg", "quadrupole_coupling_size_MHz": 4.06, "highest_NQR_line_MHz": 1.22}, "Mg6": {"Vzz_1e21_V_per_m2": 0.85, "asymmetry": 0.12, "isotope": "25Mg", "quadrupole_coupling_size_MHz": 4.08, "highest_NQR_line_MHz": 1.22}, "Mg7": {"Vzz_1e21_V_per_m2": 0.52, "asymmetry": 0.15, "isotope": "25Mg", "quadrupole_coupling_size_MHz": 2.49, "highest_NQR_line_MHz": 0.743}, "Mg8": {"Vzz_1e21_V_per_m2": 0.51, "asymmetry": 0.06, "isotope": "25Mg", "quadrupole_coupling_size_MHz": 2.44, "highest_NQR_line_MHz": 0.732}, "Mg9": {"Vzz_1e21_V_per_m2": 0.5, "asymmetry": 0.23, "isotope": "25Mg", "quadrupole_coupling_size_MHz": 2.4, "highest_NQR_line_MHz": 0.714}, "Mg10": {"Vzz_1e21_V_per_m2": 0.54, "asymmetry": 0.11, "isotope": "25Mg", "quadrupole_coupling_size_MHz": 2.58, "highest_NQR_line_MHz": 0.772}, "Mg11": {"Vzz_1e21_V_per_m2": 0.54, "asymmetry": 0.12, "isotope": "25Mg", "quadrupole_coupling_size_MHz": 2.6, "highest_NQR_line_MHz": 0.777}, "Zn1": {"Vzz_1e21_V_per_m2": null}, "Zn2": {"Vzz_1e21_V_per_m2": null}, "Zn3": {"Vzz_1e21_V_per_m2": 0.9, "asymmetry": 0.53, "isotope": "67Zn", "quadrupole_coupling_size_MHz": 2.66, "highest_NQR_line_MHz": 0.761}, "Zn4": {"Vzz_1e21_V_per_m2": 0.69, "asymmetry": 0.2, "isotope": "67Zn", "quadrupole_coupling_size_MHz": 2.04, "highest_NQR_line_MHz": 0.606}, "Zn5": {"Vzz_1e21_V_per_m2": null}, "Zn6": {"Vzz_1e21_V_per_m2": 0.58, "asymmetry": 0.45, "isotope": "67Zn", "quadrupole_coupling_size_MHz": 1.71, "highest_NQR_line_MHz": 0.496}, "Al": {"Vzz_1e21_V_per_m2": -0.36, "asymmetry": 0.23, "Vzz_axis": "towards a neighbouring Mg", "isotope": "27Al", "quadrupole_coupling_size_MHz": 1.27, "highest_NQR_line_MHz": 0.378}}}, "structure": {"cell": {"a": 10.171, "b": 14.483, "c": 8.845, "beta": 125.51}, "sites": [["Mg", "2a", 0, 0, 0], ["Mg", "2a", 0.0223, 0, 0.6263], ["Mg", "2a", 0.2796, 0, 0.568], ["Mg", "2a", 0.6807, 0, 0.2778], ["Mg", "2a", 0.6792, 0, 0.9331], ["Mg", "4b", 0.009, 0.3276, 0.2797], ["Mg", "4b", 0.0207, 0.3392, 0.6832], ["Mg", "4b", 0.1272, 0.1572, 0.8877], ["Mg", "4b", 0.1923, 0.1984, 0.598], ["Mg", "4b", 0.2212, 0.1449, 0.2844], ["Mg", "4b", 0.3797, 0.3014, 0.9651], ["Zn", "2a", 0.3177, 0, 0.1015], ["Zn", "4b", 0.1783, 0.3166, 0.0957], ["Zn", "4b", 0.2746, 0.4063, 0.6502], ["Zn", "4b", 0.3616, 0.3184, 0.4682], ["Zn", "4b", 0.4085, 0.0924, 0.9154], ["Zn", "4b", 0.4545, 0.4108, 0.2807], ["Al", "2a", 0.498, 0, 0.4657]], "relaxed_in": "r²SCAN", "starting_structure": "a calculated one from the Alexandria database"}, "ground_state": {"method": "r²SCAN", "program": "dft", "energy_above_hull_meV_per_atom": 31, "magnetic_order": "none"}, "notes_on_the_results": {"notes": ["In 10²¹ V/m², Vzz comes out as +0.75 (asymmetry 0.41) at Zn1, −0.59 (asymmetry 0.47) at Zn2 and −0.61 (asymmetry 0.55) at Zn5. That isn't given as a value, since it changes much with the k-points.", "At Al, a coarser mesh of k-points changes the gradient by 20%.", "By Löwdin's projections, Al's p orbital along the axis of Vzz holds 1.28 electrons, and the two across it 1.24 each on average. These counts move charge from anions to cations, so they compare only between sites with like neighbours, and to about 0.03 electron. In our tests an imbalance of under 0.2 electron followed the gradient poorly.", "At Mg1, Mg2, Mg3, Mg4, Mg5, Mg6, Mg7, Mg8, Mg9, Mg10, Mg11, Zn3, Zn4 and Zn6, a coarser mesh of k-points may change the gradient by up to a quarter, or by 0.04 × 10²¹ V/m² where it is small.", "Where the asymmetry is near 1, Vzz's sign and axis say little."]}, "run_times": {"this_property": ["r²SCAN single point with electric field gradients, 2 runs (29 atoms): 54 s (105 k-points) and 89 s (192 k-points) on 16 vCPUs (Intel Xeon).", "r²SCAN single point (29 atoms, 192 k-points): 3.5 min on 16 vCPUs (Intel Xeon).", "Together these used 95 vCPU-minutes."]}}